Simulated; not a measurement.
{"material": "amorphous SiO₂/largely crystalline HfO₂ with an oxide layer of 50% Ca and 50% Sn", "family": "dipole layers between amorphous silica and largely crystalline hafnia", "design": {"dopant": "Sn", "codopant": "Ca", "share": 50}, "added_cations_1e14_per_cm2": {"Ca": 3.63, "Sn": 3.63}, "method": "Learned potentials made this structure. NEP89 quenched the two films, and PET-MAD relaxed them, and then, with every mass set to 25 u, melted the middle of the stack at 5000 K, held it at 3200 K for 4.5 ps, cooled it to 1400 K in 9 ps and then to 100 K, and relaxed it. r²SCAN at 500 eV (PAW, Γ point, dipole correction) then relaxed it for up to 12 steps, towards 0.12 eV/Å. Atoms tagged 0 stayed where the potentials put them, and those tagged 2 moved as one body. The undoped stacks' and crystalline oxides' values were calculated beforehand in the DFT code, with the same PAW files. A threshold shift is the vacuum step of a blank, which is the same stack with a layer of HfO₂, less this stack's.", "check_against_measurements": "This method missed its check: for six elements, differences between mean shifts were 0.32 V off, where 0.25 was allowed and predicting no change gives 0.44. That supports a large change's direction, and not its size. The other quantities are unchecked. No measured shift was compared for Ca. No measured shift was compared for Sn.", "limits": "There is no silicon channel, gate metal or fixed charge, and the layer was put at the interface by hand. The potentials have no explicit long-range electrostatics. PET-MAD's energies favour large dipoles more than r²SCAN's do, so it probably exaggerates differences between layers. The slab's free faces can set its gap. The melt's height is fixed by an assumed volume for each oxide, which the added thickness mostly repeats.", "note": "This is one small glass. Its step scatters from glass to glass by 0.6 to 1.2 V, depending on the layer, so only the mean of many is a prediction. A state's shares are as the DFT code divides it among the atoms, and another division would give other shares.", "zero_of_the_shifts": "The blank only adds HfO₂ to HfO₂, which should shift nothing, yet its vacuum step lies 0.26 ± 0.05 V from that of the stack with no layer, for an unknown cause. So the zero of these shifts is unsure by about that much, and those from the blank were mostly more negative than the measured ones.", "threshold_shift_of_all_cells_V": {"mean": -0.522, "standard_error": 0.074, "cells": 123, "mean_from_the_stack_with_no_layer": -0.273}, "left_out_of_the_mean_because": "the gap was under 0.2 eV", "r2SCAN": {"vacuum_step_hafnia_less_silica_eV": -1.327, "slab_gap_eV": 0.016, "highest_filled_state_shares": {"O": 0.9, "Si": 0.0, "Hf": 0.03, "Ca": 0.01, "Sn": 0.06}, "lowest_empty_state_shares": {"O": 0.94, "Si": 0.0, "Hf": 0.03, "Ca": 0.0, "Sn": 0.03}, "threshold_shift_V": -0.672, "largest_force_left_eV_per_angstrom": 0.106, "dopants": {"Ca": {"effective_coordination_number": 4.69, "oxygen_bond_angstrom": 2.367, "share_of_its_oxygens_on_Si": 0.27, "share_of_its_oxygens_on_Hf": 0.6}, "Sn": {"effective_coordination_number": 4.27, "oxygen_bond_angstrom": 2.028, "share_of_its_oxygens_on_Si": 0.38, "share_of_its_oxygens_on_Hf": 0.44}}, "Si_O_Si_bridges": 44, "oxygens_on_one_Si": 8, "O_O_bonds": 0}, "structure_from_the_learned_potentials": {"cell_angstrom": [10.5, 10.5, 29.0], "elements": "O O O O Si O O Si O O O Si O O Si O O Si O O O O O O O O O O Si O Si O Si O O Si O Si O O O O Si O Si O O Si O O Si Si Si O O Si O O O O O Si Si O Si Si O Si Si Si O O O O O O O O O O O Hf Hf O Hf Hf O O O O O O O O O O O O O Hf O Hf O Hf O O O Hf O O O O Hf O O O O O Hf O Hf O Hf Hf Hf Hf Hf Hf Hf Hf O O O Hf Hf O O Hf O O O Hf O Hf O Ca Ca O O O Sn O O O O Sn O O O Ca Sn Ca O Sn", "tags": "10111101010011110011001101001001100010001001010101010111000000010100100111211111222121211122212122222212121112221111221211211111212212222222111211111111111111111111", "positions_angstrom": [[1.395, 2.131, 9.745], [8.316, 8.392, 5.502], [4.865, 4.868, 12.357], [3.754, 7.649, 12.046], [3.127, 8.643, 13.164], [8.7, 4.501, 12.474], [6.318, 6.711, 5.324], [4.762, 0.777, 13.81], [1.421, 1.264, 5.578], [6.299, 1.018, 10.17], [6.534, 1.057, 6.002], [5.37, 5.598, 6.015], [4.934, 9.31, 10.359], [4.322, 4.953, 9.583], [8.462, 9.158, 11.538], [4.214, 9.851, 13.297], [9.181, 1.003, 5.644], [1.27, 0.757, 8.874], [2.844, 8.116, 14.633], [5.644, 1.552, 12.672], [0.269, 9.429, 5.778], [5.67, 9.144, 5.81], [9.738, 6.715, 14.258], [3.498, 7.407, 9.338], [2.613, 5.385, 7.618], [6.69, 4.204, 10.666], [7.86, 4.992, 8.18], [8.038, 2.604, 7.36], [5.373, 5.14, 10.849], [3.978, 0.631, 5.778], [2.709, 4.539, 6.234], [9.359, 6.155, 10.137], [4.481, 7.794, 10.616], [3.137, 3.019, 6.532], [5.168, 0.045, 8.076], [8.206, 8.943, 8.402], [1.206, 10.006, 9.904], [0.126, 0.5, 6.161], [1.202, 4.577, 5.642], [2.591, 0.856, 7.948], [1.701, 9.028, 12.434], [9.595, 8.329, 7.824], [6.825, 8.054, 6.085], [7.84, 3.546, 16.215], [2.78, 1.459, 6.447], [3.729, 1.119, 10.34], [8.992, 4.563, 5.84], [8.124, 3.674, 11.213], [10.44, 6.802, 5.85], [8.042, 2.144, 11.761], [10.389, 5.257, 6.323], [0.945, 10.103, 11.532], [3.793, 6.082, 8.459], [9.869, 9.954, 11.769], [9.173, 3.604, 9.96], [6.841, 1.093, 11.686], [3.939, 5.173, 5.346], [8.042, 10.459, 7.837], [7.034, 8.044, 7.714], [0.086, 0.824, 7.773], [4.993, 6.322, 7.416], [9.786, 8.22, 6.208], [7.77, 4.099, 6.83], [8.143, 9.041, 9.971], [9.235, 4.966, 9.049], [4.956, 0.265, 9.67], [6.305, 4.276, 6.172], [5.329, 0.082, 6.453], [2.469, 1.958, 10.972], [7.97, 1.132, 6.725], [10.423, 5.112, 7.957], [0.956, 5.526, 12.508], [5.198, 3.626, 15.16], [9.947, 3.4, 20.078], [5.638, 7.036, 23.622], [9.716, 7.096, 19.877], [8.025, 5.068, 19.148], [4.773, 3.643, 20.092], [4.548, 10.485, 20.013], [7.935, 0.884, 16.374], [8.401, 1.785, 21.86], [1.681, 8.782, 23.248], [4.267, 0.033, 22.149], [3.479, 1.709, 14.04], [9.514, 3.535, 22.149], [5.439, 5.394, 16.268], [5.679, 5.28, 21.666], [0.353, 3.665, 17.615], [9.325, 9.004, 17.981], [6.21, 6.496, 17.794], [8.08, 7.031, 23.675], [2.828, 0.033, 23.673], [3.152, 5.283, 21.861], [7.363, 10.155, 12.218], [0.387, 7.035, 23.62], [4.253, 6.888, 19.947], [5.638, 3.532, 23.624], [0.43, 8.781, 21.664], [2.828, 3.532, 23.676], [1.68, 5.282, 23.248], [8.079, 0.032, 23.673], [6.933, 8.782, 23.25], [1.495, 8.142, 18.11], [1.681, 1.78, 23.249], [4.185, 8.569, 17.905], [0.429, 5.283, 21.662], [6.836, 7.173, 20.077], [5.377, 8.641, 19.508], [9.324, 6.175, 17.249], [3.151, 1.784, 21.86], [8.403, 8.782, 21.86], [8.4, 5.284, 21.858], [6.118, 5.221, 19.506], [9.404, 0.1, 20.051], [8.431, 7.757, 12.246], [6.939, 9.19, 18.424], [8.079, 3.534, 23.676], [5.679, 1.775, 21.667], [2.957, 6.893, 18.323], [0.428, 1.774, 21.664], [8.72, 5.55, 15.452], [5.55, 3.986, 17.715], [6.931, 1.781, 23.251], [8.094, 7.329, 18.509], [4.534, 1.851, 19.215], [0.289, 8.974, 19.419], [0.713, 1.817, 19.464], [10.227, 5.066, 19.022], [4.266, 3.534, 22.153], [8.222, 0.291, 18.385], [2.828, 7.032, 23.674], [5.679, 8.78, 21.666], [1.493, 0.004, 19.595], [9.517, 0.034, 22.147], [6.931, 5.282, 23.251], [3.151, 8.783, 21.859], [0.388, 3.535, 23.618], [4.266, 7.035, 22.15], [5.639, 0.034, 23.622], [0.387, 0.033, 23.62], [6.852, 6.102, 15.122], [6.181, 2.206, 16.516], [5.593, 0.596, 15.174], [9.517, 7.033, 22.147], [5.719, 6.745, 10.683], [1.475, 6.228, 14.619], [3.742, 9.926, 16.313], [9.981, 1.31, 17.862], [6.594, 1.573, 18.497], [2.382, 4.175, 14.641], [9.651, 2.65, 16.325], [4.284, 1.579, 17.229], [2.773, 3.251, 11.82], [10.146, 4.17, 15.056], [2.538, 2.428, 19.008], [3.894, 3.625, 13.539], [3.496, 5.877, 16.67], [1.525, 1.047, 11.999], [1.687, 5.481, 18.908], [0.645, 3.309, 13.252], [8.997, 10.261, 14.942], [2.613, 3.678, 17.053], [10.174, 1.415, 14.818], [9.69, 6.242, 12.183]]}, "structure_after_r2SCAN": {"cell_angstrom": [10.5, 10.5, 29.0], "elements": "O O O O Si O O Si O O O Si O O Si O O Si O O O O O O O O O O Si O Si O Si O O Si O Si O O O O Si O Si O O Si O O Si Si Si O O Si O O O O O Si Si O Si Si O Si Si Si O O O O O O O O O O O Hf Hf O Hf Hf O O O O O O O O O O O O O Hf O Hf O Hf O O O Hf O O O O Hf O O O O O Hf O Hf O Hf Hf Hf Hf Hf Hf Hf Hf O O O Hf Hf O O Hf O O O Hf O Hf O Ca Ca O O O Sn O O O O Sn O O O Ca Sn Ca O Sn", "tags": "10111101010011110011001101001001100010001001010101010111000000010100100111211111222121211122212122222212121112221111221211211111212212222222111211111111111111111111", "positions_angstrom": [[1.372, 2.134, 9.738], [8.316, 8.392, 5.502], [4.824, 4.889, 12.363], [3.61, 7.612, 11.968], [3.017, 8.659, 13.049], [8.545, 4.637, 12.499], [6.318, 6.711, 5.324], [4.617, 0.717, 13.716], [1.421, 1.264, 5.578], [6.299, 1.022, 10.196], [6.534, 1.057, 6.002], [5.37, 5.598, 6.015], [4.922, 9.31, 10.364], [4.292, 4.966, 9.597], [8.446, 9.245, 11.522], [4.075, 9.884, 13.01], [9.181, 1.003, 5.644], [1.27, 0.757, 8.874], [2.809, 8.193, 14.556], [5.562, 1.573, 12.68], [0.269, 9.429, 5.778], [5.67, 9.144, 5.81], [9.844, 6.522, 14.204], [3.49, 7.425, 9.3], [2.613, 5.385, 7.618], [6.635, 4.217, 10.646], [7.86, 4.992, 8.18], [8.038, 2.604, 7.36], [5.332, 5.165, 10.853], [3.978, 0.631, 5.778], [2.709, 4.539, 6.234], [9.364, 6.201, 10.103], [4.439, 7.801, 10.589], [3.137, 3.019, 6.532], [5.168, 0.045, 8.076], [8.206, 8.943, 8.402], [1.209, 9.994, 9.886], [0.126, 0.5, 6.161], [1.202, 4.577, 5.642], [2.591, 0.856, 7.948], [1.531, 8.978, 12.404], [9.595, 8.329, 7.824], [6.825, 8.054, 6.085], [7.782, 3.32, 16.058], [2.78, 1.459, 6.447], [3.738, 1.125, 10.301], [8.992, 4.563, 5.84], [8.05, 3.725, 11.249], [10.44, 6.802, 5.85], [7.963, 2.218, 11.848], [10.389, 5.257, 6.323], [0.89, 10.122, 11.491], [3.793, 6.082, 8.459], [9.802, 10.135, 11.677], [9.154, 3.658, 10.042], [6.797, 1.128, 11.722], [3.939, 5.173, 5.346], [8.042, 10.459, 7.837], [7.034, 8.044, 7.714], [0.086, 0.824, 7.773], [4.993, 6.322, 7.416], [9.786, 8.22, 6.208], [7.77, 4.099, 6.83], [8.09, 9.018, 9.98], [9.235, 4.966, 9.049], [4.97, 0.258, 9.662], [6.305, 4.276, 6.172], [5.329, 0.082, 6.453], [2.479, 1.94, 10.918], [7.97, 1.132, 6.725], [10.423, 5.112, 7.957], [0.893, 5.482, 12.471], [5.191, 3.496, 15.014], [9.76, 3.238, 19.873], [5.458, 6.848, 23.414], [9.587, 6.908, 19.647], [7.874, 4.967, 18.956], [4.58, 3.491, 19.873], [4.383, 10.286, 19.819], [7.818, 0.662, 16.178], [8.221, 1.596, 21.651], [1.501, 8.593, 23.04], [4.087, -0.156, 21.941], [3.352, 1.664, 13.982], [9.334, 3.346, 21.941], [5.369, 5.293, 16.089], [5.499, 5.091, 21.458], [0.242, 3.37, 17.496], [9.175, 8.813, 17.725], [6.028, 6.422, 17.63], [7.9, 6.842, 23.466], [2.648, -0.156, 23.464], [2.972, 5.094, 21.652], [7.33, 10.189, 12.25], [0.207, 6.846, 23.412], [4.124, 6.674, 19.72], [5.458, 3.344, 23.416], [0.25, 8.592, 21.455], [2.648, 3.344, 23.468], [1.5, 5.094, 23.04], [7.899, -0.157, 23.464], [6.753, 8.593, 23.041], [1.328, 7.974, 17.884], [1.501, 1.592, 23.04], [4.011, 8.449, 17.742], [0.249, 5.094, 21.454], [6.724, 6.996, 19.909], [5.238, 8.457, 19.317], [9.193, 5.891, 17.055], [2.971, 1.595, 21.652], [8.223, 8.593, 21.651], [8.22, 5.095, 21.65], [5.911, 5.086, 19.332], [9.233, -0.129, 19.852], [8.561, 7.887, 12.316], [6.797, 9.008, 18.254], [7.899, 3.345, 23.468], [5.499, 1.586, 21.458], [2.833, 6.772, 18.092], [0.248, 1.585, 21.456], [8.678, 5.242, 15.228], [5.511, 3.908, 17.532], [6.751, 1.592, 23.042], [7.936, 7.133, 18.291], [4.42, 1.659, 19.081], [0.117, 8.779, 19.204], [0.541, 1.674, 19.278], [10.116, 4.888, 18.823], [4.086, 3.345, 21.944], [8.047, 0.096, 18.208], [2.648, 6.843, 23.466], [5.499, 8.592, 21.458], [1.308, -0.166, 19.377], [9.337, -0.155, 21.939], [6.751, 5.094, 23.042], [2.971, 8.594, 21.651], [0.208, 3.346, 23.41], [4.086, 6.846, 21.941], [5.459, -0.155, 23.414], [0.207, -0.156, 23.412], [6.853, 5.926, 14.987], [6.065, 2.054, 16.353], [5.399, 0.433, 15.087], [9.337, 6.844, 21.939], [5.687, 6.768, 10.718], [1.61, 6.217, 14.581], [3.495, 9.885, 16.221], [9.828, 1.057, 17.707], [6.45, 1.4, 18.327], [2.364, 4.13, 14.527], [9.557, 2.352, 16.159], [4.144, 1.545, 17.092], [2.758, 3.25, 11.754], [10.073, 3.825, 14.884], [2.4, 2.229, 18.897], [3.883, 3.547, 13.446], [3.412, 5.807, 16.434], [1.553, 1.027, 11.967], [1.58, 5.291, 18.603], [0.736, 3.129, 13.18], [9.023, 9.894, 14.974], [2.486, 3.567, 16.975], [10.207, 1.023, 14.786], [9.65, 6.273, 12.093]]}, "run_times": ["melt and quench of 2 cells with the learned potential PET-MAD, 64 runs (164 atoms): 2,916 to 5,098 s each on 4 vCPUs (AMD EPYC, Intel Xeon).", "r²SCAN relaxation, 128 runs (164 atoms): 119 to 1,020 s each on 16 vCPUs (AMD EPYC, Intel Xeon).", "HSE06 single point, 2 runs (164 atoms): 821 to 843 s each on 16 vCPUs (Intel Xeon)."]}